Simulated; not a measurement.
{"formula": "Rb2La2USe6", "space_group": "C2/m", "property": "magnetic ground state among collinear orders", "method": {"name": "r²SCAN+rVV10", "program": "dft", "known_error": "On compounds of Ce, Yb and the actinides in our tests, it told rightly whether a magnet has a net moment or is an antiferromagnet in 29 of 41, and gave moments to 30 of 43 that have no magnetic order. Its competing phases and elements may have used any of our builds. Put on one zero, their energies agreed within 0.13 meV per atom in nine of ten, but about one magnetic run in fifty ended in another state."}, "notes": ["The moments are spins alone, and a site's is that within a sphere whose radius is about 0.4 of its atom's shortest bond.", "The values with spin–orbit coupling rest on a further run, with no atom moved and the spins started along c. All the others leave it out. A small change in an actinide's spin doesn't show that the coupling matters little.", "A partly filled 5f shell has several states in r²SCAN, and a calculation can end in one that is up to 0.1 eV per atom above the lowest, with another gap and another ranking of the magnetic orders.", "The moments on uranium are the spins alone, without the orbital moment, which opposes the spin and is usually as large or larger. The real moments on uranium, and their order, may be quite different, or they may vanish.", "The fillings of the 5f orbitals in these states weren't compared, so some of the difference between them may not be a coupling of the spins.", "r²SCAN puts the filled 5f levels of uranium too high and the empty ones too low, so the real gap may be much wider than r²SCAN's.", "With spin–orbit coupling a gap in r²SCAN+rVV10 is usually too narrow, so it needn't be nearer the real one than the gap without."], "caution": "Some of these results are doubtful; see the notes after them.", "structure": {"cell": {"a": 7.553, "b": 13, "c": 8.362, "beta": 107.84}, "sites": [["Rb", "4g", 0, 0.1706, 0], ["La", "4h", 0, 0.3338, 0.5], ["U", "2c", 0, 0, 0.5], ["Se", "4i", 0.2477, 0, 0.3031], ["Se", "8j", 0.2256, 0.1599, 0.6974]], "relaxed_in": "r²SCAN+rVV10", "starting_structure": "a calculated one from the Alexandria database"}, "values": {"magnetic_order": "antiferromagnetic", "kind_of_order_is_decided_in_this_method": true, "net_moment_μB_per_formula_unit": 0.0, "site_moments_μB": {"U": [2.0, -2.0]}, "with_spin_orbit": {"sizes_of_spin_moments_μB": {"U": 1.86}}, "without_it_on_the_same_k_points": {"sizes_of_spin_moments_μB": {"U": 2.0}}, "list_of_orders": [{"order": "the ground state's order (spins opposed in half of the U–U pairs at 7.49 Å and none at 8.38 Å)", "energy_meV_per_magnetic_atom": -52}, {"order": "spins opposed in half of the U–U pairs at 7.49 Å and all at 8.38 Å", "energy_meV_per_magnetic_atom": -52}, {"order": "spins opposed in all of the U–U pairs at 7.49 Å and all at 8.38 Å", "energy_meV_per_magnetic_atom": -0.1}, {"order": "spins opposed in all of the U–U pairs at 7.49 Å and none at 8.38 Å", "energy_meV_per_magnetic_atom": -0.1}, {"order": "parallel spins", "energy_meV_per_magnetic_atom": 0}]}, "ground_state": {"method": "r²SCAN+rVV10", "program": "dft", "energy_above_hull_meV_per_atom": 35}, "notes_on_the_results": {"notes": ["By their coarse meshes of k-points, the list's energies can be several meV off.", "Spins are opposed in half of the U–U pairs at 7.52 Å and in all at 7.55 Å. The spins form alternating (110) layers, 6.3 Å apart. With its spins parallel, the net moment is 2.00 μB per formula unit, which counts the spin outside the spheres too.", "This is the lowest state found from seven collinear starts. The list's distances and energies, per U, are from rougher runs with fewer k-points, on the structure relaxed from parallel spins. With the two compared states relaxed and with the full k-points, this state lies 56 meV per U below parallel spins. The list leaves out further states, from 0.0 up.", "In its magnetic order, a distortion strains the crystal by up to 0.2%, which is averaged out in the structure that is given.", "The ground state's band edges weren't searched for again with spin–orbit coupling, so its gap with that may be too wide."]}}